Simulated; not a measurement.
{"formula": "AgSeO3", "space_group": "C2/m", "property": "effective masses", "method": {"name": "r²SCAN+rVV10 without spin–orbit coupling or phonons, as the bare bands' conductivity masses, averaged over each edge's carriers at 300 K", "program": "The DFT code and BoltzTraP2 26.3.1", "known_error": "We have no test on magnets or on bands as narrow as its holes', whose masses depend strongly on the functional, and whose real carriers often hop as small polarons."}, "notes": ["The layers lie in the ab plane.", "A carrier's mass is the harmonic mean over directions.", "The distance to the next band is the least at one k-point, among the states within 0.1 eV of the edge.", "The moments are held in their order, which a real crystal may have lost at 300 K. Another order, even of nearly the same energy, can halve or double a heavy mass.", "The remaining notes are on the crystal's structure and ground state.", "Without a U, the gap in r²SCAN+rVV10 of a compound with moments on an open d shell can be several times too narrow.", "r²SCAN+rVV10 can choose the wrong magnetic order, or give one to a crystal that really has none."], "caution": "Some of these results are doubtful; see the notes after them.", "structure": {"cell": {"a": 6.385, "b": 7.591, "c": 7.249, "beta": 117.92}, "sites": [["Ag", "4e", 0.25, 0.25, 0], ["Se", "4i", 0.1647, 0, 0.3554], ["O", "4i", 0.1286, 0, 0.848], ["O", "8j", 0.2728, 0.1787, 0.2915]], "relaxed_in": "r²SCAN+rVV10", "starting_structure": "a calculated one, made by putting other elements into a structure from the Materials Project or the Crystallography Open Database and relaxing it with the learned potential PET-OMat"}, "values": {"electron_mass_mₑ": 2.0, "electron_masses_by_direction_mₑ": {"at 3° from a": 1.2, "along b": 1.6, "at 3° from the normal to the ab plane": 20}, "electron_mass_within_layers_mₑ": 1.4, "electron_density_of_states_mass_mₑ": 2.4, "effective_density_of_conduction_states_at_300_K_per_cm3": 9.2e+19, "distance_to_the_next_conduction_band_of_its_spin_eV": 0.16, "hole_mass_mₑ": 3.4, "hole_masses_by_direction_mₑ": {"at 10° from the normal to the ab plane": 1.6, "along b": 6.0, "at 10° from a": 9.4}, "hole_mass_within_layers_mₑ": 6.9, "hole_density_of_states_mass_mₑ": 5.3, "effective_density_of_valence_states_at_300_K_per_cm3": 3.1e+20, "distance_to_the_next_valence_band_of_its_spin_eV": 0.04}, "ground_state": {"method": "r²SCAN+rVV10", "program": "dft", "energy_above_hull_meV_per_atom": 56, "magnetic_order": "antiferromagnetic"}, "notes_on_the_results": {"notes": ["HSE06 puts a band edge in another valley, so the masses may differ from these.", "The gap of these bands, 0.42 eV, is well under HSE06's, 1.61, so their edges may be other states than the real ones, or have other shapes.", "The magnetic cell is twice as large as the crystal's primitive cell. That folds the bands, so the next band can be the same one, brought from another wavevector.", "The remaining notes are on the crystal's structure and ground state.", "Another structure of this formula, one built by analogy in space group Pnma, lies 36 meV per atom below the crystal."]}, "run_times": {"this_property": ["r²SCAN+rVV10 single point with band energies, 7 runs (20 atoms, 120 k-points, spin-polarised): from 16 s (bands at 1 k-point) to 63 s (bands at 290 k-points) on 16 vCPUs (AMD EPYC), summing to 5.1 min.", "BoltzTraP2, band interpolation and Boltzmann transport (20 atoms, 8 bands, 700 irreducible k-points): 36 s on 4 vCPUs (AMD EPYC).", "Together these used 84 vCPU-minutes."]}}